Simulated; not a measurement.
{"formula": "ScTiRuO6", "space_group": "P-31c", "property": "magnetic ordering temperature, exchange couplings and magnons", "method": {"name": "r²SCAN linear response, with a classical Monte Carlo", "program": "The DFT code and UppASD 6.0.2", "known_error": "On insulators it came within a fifth of the measured ordering temperature for 10 of 16 in our first test, but within a quarter for only 3 of 11 in a second, where it gave 0.5 to 5 times the measured one."}, "notes": ["These values belong to the calculated collinear order, which may well not be the real one, and another order would have others.", "The spins are turned slightly, with all the electrons free to relax, and the energy is mapped on E = −Σ J e·e over pairs of unit vectors, so a positive J favours parallel spins.", "The response is on a k-mesh of 36 points, with 732 empty bands and a smearing of 0.05 eV.", "The model leaves out anisotropy, which can hold a collinear order against a small gain.", "The Curie–Weiss temperature is much rougher than an ordering temperature, and can have the wrong sign where couplings compete.", "A coupling's neighbours are the number of such pairs that an atom of its first site has, on average.", "With the same couplings, quantum spins S would have mean-field and Curie–Weiss temperatures (S + 1)/S times as large as these classical ones.", "The remaining notes are on the crystal's structure and ground state.", "A non-collinear magnetic order, of which none was calculated, may be lower.", "r²SCAN can choose the wrong magnetic order, or give one to a crystal that really has none."], "caution": "Some of these results are doubtful; see the notes after them.", "structure": {"cell": {"a": 5.022, "c": 9.134}, "sites": [["Sc", "2b", 0, 0, 0], ["Ti", "2c", "1/3", "2/3", 0.25], ["Ru", "2d", "2/3", "1/3", 0.25], ["O", "12i", -0.0013, 0.3467, 0.1343]], "relaxed_in": "r²SCAN", "starting_structure": "a calculated one from the Alexandria database"}, "values": {"neel_temperature_K": null, "mean_field_temperature_K": null, "curie_weiss_temperature_K": -147, "model_keeps_the_order": false, "magnon_bandwidth_meV": null, "mean_spins_with_what_they_induce_μB": {"Ru": 2.92}, "chief_couplings": [{"pair": "Ru–Ru", "distance_Å": 5.02, "neighbours": 6, "spins": "67% opposed", "J_meV": -4.22}, {"pair": "Ru–Ru", "distance_Å": 5.41, "neighbours": 6, "spins": "67% opposed", "J_meV": -1.55}, {"pair": "Ru–Ru", "distance_Å": 7.38, "neighbours": 6, "spins": "33% opposed", "J_meV": -0.43}]}, "ground_state": {"method": "r²SCAN", "program": "dft", "energy_above_hull_meV_per_atom": 13, "magnetic_order": "antiferromagnetic"}, "notes_on_the_results": {"notes": ["In this calculation it is an insulator. The moment on O (0.13 μB) counts as induced, and not as a spin.", "All of one atom's couplings add up to: Ru +11.2 meV. In such a sum each counts as positive where it favours this order. The model fades them out between 7 and 14 Å, and each sum is of the faded ones, though the chief couplings are given whole. Pairs that the crystal's symmetry relates have different couplings in this order, which no Heisenberg model on a rigid lattice would give. The couplings are therefore averaged, and then add up to: Ru +10.4 meV. In the model, parallel spins lie 24 meV per spin above this order, with the structure held.", "Cooled in UppASD, the model ends in a spiral or canted state, 0.98 meV per spin below this order. That gain is 15.8% of the cooled state's energy. In that state the Ru–Ru pairs at 5.02 Å that are parallel in this order have a mean cosine of −0.54, and the Ru–Ru pairs at 5.02 Å that are opposed in this order have a mean cosine of −0.46. That is for the averaged couplings. With those that were calculated, a small turn lowers this order's energy.", "In a classical Monte Carlo (UppASD) the cooled state orders at 15 K, against 48 K in mean field. Since that state isn't the collinear order that was calculated, neither of its temperatures is given as a value. Couplings from small turns may not hold so far from the calculated order, so they suggest only that turning some spins would lower it.", "In our tests this response put near neighbours' couplings up to about 4 meV too far in favour of the order that it started from. With couplings as weak as these, that can decide whether the order is stable, and raise its temperature and its magnons' energies and speeds.", "The remaining notes are on the crystal's structure and ground state.", "Without a U, the gap in r²SCAN of a compound with moments on an open d shell can be several times too narrow.", "The ground state leaves out spin–orbit coupling, which is strong on Ru, and can change or remove the moments, and with them the order and any gap."]}, "run_times": {"this_property": ["r²SCAN single point (72 atoms, 3×3×3 k-mesh, spin-polarised, light settings): 21 s on 16 vCPUs (AMD EPYC).", "r²SCAN single point with exchange couplings (72 atoms, 36 k-points, spin-polarised): 35 min on 32 vCPUs (AMD EPYC).", "UppASD, classical Heisenberg Monte Carlo temperature scan with the model's ground state (8 spins and 488 couplings per cell, supercells of some thousands of spins): 3.9 min on 16 vCPUs (Intel Xeon).", "Together these used 20 vCPU-hours."]}}